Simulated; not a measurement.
{"formula": "Ce2Ir3Si5", "space_group": "Ibam", "property": "relaxed structure and formation energy", "method": {"name": "r²SCAN", "program": "dft", "known_error": "On alloys and other crystals with few anions or none in our tests, it missed measured formation enthalpies by 0.05 eV per atom and volumes by 1.5% on average."}, "notes": ["A learned potential took the relaxation's first steps, and DFT finished it. No distortion of lower symmetry was looked for, except any that an order of spins or orbitals brings, so the crystal may be unstable against one.", "The values with spin–orbit coupling rest on a further run, with no atom moved and the spins started along c. All the others leave it out.", "The hull is built from a list of measured and predicted phases of these elements, in the same method. Most of those were relaxed by a learned potential and then loosely by DFT, which in a few left the potential's cell as it was.", "In our tests the cohesive energies of 22 transition metals missed by 0.4 eV per atom on average, and a compound carries its elements' errors in proportion.", "The states at the Fermi level are averaged over about 0.1 eV.", "A label such as Ir1 counts that element's sites, in the structure's order.", "The formation energy is relative to fcc Ce, fcc Ir and diamond Si.", "Our list of phases has no other structure of this formula, so none was compared.", "r²SCAN leaves the 4f electron of trivalent Ce at the Fermi level, which can make an insulator a metal. A partly filled 4f shell has several states in r²SCAN, and a calculation can end in one that is up to 0.1 eV per atom above the lowest.", "r²SCAN can give a metal moments that are too large, or that the real one lacks, and can choose the wrong order.", "The moment on Ce is the spin alone, without the orbital moment, which opposes the spin and is usually larger."], "structure": {"cell": {"a": 10.005, "b": 11.546, "c": 5.892}, "sites": [["Ce", "8j", 0.2304, 0.3698, 0], ["Ir", "4a", 0, 0, 0.25], ["Ir", "8j", 0.1146, 0.6391, 0], ["Si", "4b", 0.5, 0, 0.25], ["Si", "8g", 0, 0.2283, 0.25], ["Si", "8j", 0.1515, 0.1076, 0]], "relaxed_in": "r²SCAN", "before_relaxation": {"source": "a calculated one from the Materials Project", "space_group": "Ibam", "cell": {"a": 10.012, "b": 11.57, "c": 5.896}, "sites": [["Ce", "8j", 0.2303, 0.3684, 0], ["Ir", "4a", 0, 0, 0.25], ["Ir", "8j", 0.114, 0.639, 0], ["Si", "4b", 0.5, 0, 0.25], ["Si", "8g", 0, 0.2266, 0.25], ["Si", "8j", 0.1531, 0.1072, 0]]}}, "values": {"formation_energy_eV_per_atom": -1.038, "energy_above_hull_meV_per_atom": 0, "cohesive_energy_eV_per_atom": 6.3, "band_gap_eV": 0.0, "states_at_fermi_level_per_eV_per_atom": 0.57, "unenhanced_sommerfeld_coefficient_mJ_per_K2_per_mol_of_atoms": 1.34, "density_g_per_cm3": 9.73, "volume_Å3_per_atom": 17.02, "magnetic_order": "antiferromagnetic", "kind_of_order_is_decided_in_this_method": true, "net_moment_μB_per_formula_unit": 0.0, "formation_energy_with_spin_orbit_eV_per_atom": -1.033, "band_gap_with_spin_orbit_eV": 0.0, "states_at_fermi_level_with_spin_orbit_per_eV_per_atom": 0.58, "dimensions_of_bonding": 3, "is_polar": false, "nearest_neighbours_Å": {"Ir–Si": 2.37, "Ce–Si": 2.99}, "neighbours": {"Ce": "10 Si at 2.99 to 3.28 Å and 7 Ir at 3.08 to 3.45 Å", "Ir1": "6 Si (4 at 2.45 and 2 at 2.64 Å), 2 Ir at 2.95 Å and 4 Ce at 3.42 Å", "Ir2": "5 Si (1 at 2.37, 2 at 2.41 and 2 at 2.46 Å) and 5 Ce at 3.08 to 3.45 Å", "Si1": "4 Ir at 2.46 Å, 2 Si at 2.95 Å and 4 Ce at 3.12 Å", "Si2": "3 Ir (2 at 2.41 and 1 at 2.64 Å), 2 Si at 2.53 Å and 4 Ce (2 at 3.19 and 2 at 3.28 Å) [3 more Si at 2.95 to 3.14 Å]", "Si3": "3 Ir (1 at 2.37 and 2 at 2.45 Å), 2 Si at 2.53 Å and 4 Ce (1 at 2.99, 1 at 3.13 and 2 at 3.18 Å)"}, "lowest_mixture_of_other_formulas": [{"formula": "CeIrSi3", "space_group": "I4mm", "share_of_atoms": 0.5, "formation_energy_eV_per_atom": -0.887, "structure_is_from": "the Materials Project"}, {"formula": "CeIr2Si2", "space_group": "P4/nmm", "share_of_atoms": 0.5, "formation_energy_eV_per_atom": -1.128, "structure_is_from": "the Materials Project"}], "energy_above_that_mixture_meV_per_atom": -31}, "measured": ["Measurements find no magnetic order, down to 1.6 K, by susceptibility and heat capacity, on a polycrystal (Singh et al., Physical Review B, 2004)."], "notes_on_the_results": {"notes": ["The CeIr₂Si₂ in the mixture lies 2 meV per atom below a measured form, which is in space group I4/mmm (COD 1535978).", "The relaxed crystal is itself among the listed phases, one from the Materials Project, and the Materials Project or the COD lists a sample in its space group."]}, "run_times": {"relaxation_and_ground_state": ["r²SCAN single point (20 atoms, 32 k-points, spin-polarised): 2.8 min on 4 vCPUs (AMD EPYC).", "r²SCAN single point, 19 runs: from 27 s (20 atoms, 144 k-points, light settings) to 9.1 min (40 atoms, 96 k-points, spin-polarised, light settings) on 16 vCPUs (AMD EPYC), summing to 42 min.", "r²SCAN relaxation, 2 runs (20 atoms, 144 k-points): 79 s (6 steps) and 2.9 min (spin-polarised, 5 steps) on 16 vCPUs (AMD EPYC).", "r²SCAN single point with band energies (20 atoms, 288 k-points, bands at 139 k-points, spin-polarised): 4.2 min on 16 vCPUs (AMD EPYC).", "r²SCAN single point with density of states (20 atoms, 75 k-points, 600-point k-mesh for the density of states, spin-polarised): 2.5 min on 16 vCPUs (AMD EPYC).", "r²SCAN+SOC single point with density of states (20 atoms, 75 k-points, 600-point k-mesh for the density of states): 24 min on 16 vCPUs (AMD EPYC).", "Together these used 21 vCPU-hours."]}}